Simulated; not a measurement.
{"formula": "BaPd3In2", "space_group": "P6/mmm", "property": "electric field gradients and quadrupole couplings", "method": {"name": "r²SCAN", "program": "our DFT code", "known_error": "In our tests on 74 crystals, 83 quadrupole couplings of various elements lay typically 10% from the measured ones, and within 25% four times in five, though small ones can be far off."}, "notes": ["The gradients are for atoms at rest. Vzz is the tensor's principal value of largest size. A coupling is the size of eQVzz/h, for the isotope's tabulated quadrupole moment Q (Stone, IAEA, INDC(NDS)-0833, 2021).", "Spin–orbit coupling is left out, which can move the gradients at and beside In. In our tests it moved some heavy elements' by next to nothing, and Bi's in Bi₂Se₃ by over half.", "The gradient at Pd is what is left of large parts that cancel. In our repeats of gradients over 0.3 × 10²¹ V/m² that passed our other checks, our DFT code's and VASP's sizes differed by over a quarter at 3 of 36 sites of Pd and 12 of 55 of Pt."], "caution": "Some of these results are doubtful; see the notes after them.", "structure": {"cell": {"a": 5.999, "c": 4.239}, "sites": [["Ba", "1a", 0, 0, 0], ["Pd", "3g", 0.5, 0, 0.5], ["In", "2c", "1/3", "2/3", 0]], "relaxed_in": "r²SCAN", "starting_structure": "a calculated one from the Alexandria database"}, "values": {"sites": {"Ba": {"Vzz_1e21_V_per_m2": 7.99, "asymmetry": 0.0, "isotope": "137Ba", "quadrupole_coupling_size_MHz": 45.6, "highest_NQR_line_MHz": 22.8}, "Pd": {"Vzz_1e21_V_per_m2": 5.41, "asymmetry": 0.81, "isotope": "105Pd", "quadrupole_coupling_size_MHz": 86.3, "highest_NQR_line_MHz": 23.5}, "In": {"Vzz_1e21_V_per_m2": -12.2, "asymmetry": 0.0, "Vzz_axis": "along c", "isotope": "115In", "quadrupole_coupling_size_MHz": 229, "highest_NQR_line_MHz": 38.1}}}, "ground_state": {"method": "r²SCAN", "program": "our DFT code", "energy_above_hull_meV_per_atom": 16, "magnetic_order": "none"}, "notes_on_the_results": {"notes": ["By Löwdin's projections, In's p orbital along the axis of Vzz holds 0.82 electrons, and the two across it 0.68 each on average. These counts move charge from anions to cations, so they compare only between sites with like neighbours, and to about 0.03 electron. In our tests an imbalance of under 0.2 electron followed the gradient poorly.", "At Ba and Pd, a coarser mesh of k-points may change the gradient by up to a quarter, or by 0.04 × 10²¹ V/m² where it is small.", "Where the asymmetry is near 1, Vzz's sign and axis say little.", "The remaining notes are on the crystal's structure and ground state.", "The crystal lies 16 meV per atom above another structure of this formula, one from our own calculations in space group P6mm."]}, "run_times": {"this_property": ["Our DFT code, r²SCAN single point with electric field gradients (6 atoms, 3,724 k-points): 11 s on 16 vCPUs (AMD EPYC).", "Our DFT code, r²SCAN single point with electric field gradients (6 atoms, 1,815 k-points): 19 s on 4 vCPUs (AMD EPYC).", "Our DFT code, r²SCAN single point (6 atoms, 972 k-points): 20 s on 4 vCPUs (AMD EPYC).", "Together these used 5.5 vCPU-minutes."]}}